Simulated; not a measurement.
{"film": "amorphous In–Zn oxide (In:Zn = 1:5)", "defect": "an oxygen vacancy", "series": "Oxygen vacancies in amorphous In–Zn oxide (In:Zn = 1:5), from site to site", "method": "Plane-wave PAW DFT in our DFT code, at the one k-point (¼, ¼, ¼) and at the film's own fixed lattice. r²SCAN found the structures, with the middle of a smooth cutoff at 330 eV in the searches and then at 540 eV. HSE06, DD-PBE0 and HISS are single points at those structures, at 510 eV. DD-PBE0 has 1/ε∞ = 0.253 of exact exchange, by the film's calculated ε∞, and HISS is a double range-separated hybrid. An even number of electrons was relaxed without spin, and then tested for a lower magnetic state in r²SCAN, but in the hybrids only at saddles with a narrow gap. \"HSE06, relaxed\" is no single point, but has each structure converged again in HSE06. At each charge DFT relaxed starting structures about the site, and for a full shell that stayed there a learned potential proposed more. The lowest form at the site was taken, which needn't be the lowest in the cell. Where hops were searched, it then settled, step by step, into any lower minimum that it reaches with its electrons kept, either over less than 0.2 eV or, if that minimum is no hop away, by a way no higher than its lowest hop. Values are for the settled form unless they say otherwise. A vacancy lies at that O site of the perfect film which is left over when all O are matched to those by the least movement, so it can move while trapped electrons stay on some of the same metals. An ionised one often settles at another site, and its main level then includes that move. Annealing, which wasn't done, would let an ionised one find lower sites and the glass close up further about it, and so raise its levels. A formation energy has the Fermi level at the conduction edge, counts O from ½O₂ and H from ½H₂ at rest, and has Kumagai and Oba's correction for a charge's images. A level (q/q′) is the Fermi level at which those charges tie. Levels are counted from the same method's conduction edge in the perfect cell, with its atoms at rest, so a negative one is in the gap and a positive one in the band. That edge is at Γ, from a 2×2×2 mesh. Electrons that spread over more than a quarter of the atoms are the band's, and give no value. Atoms' shares and charges, lengths and harmonic wavenumbers are r²SCAN's. A free energy adds the ideal gas and three modes for each atom that comes or goes, and no other change in the film's vibrations or edges. To see whether the glass itself had relaxed, each full shell's form was undone, with any missing O put back in the best of up to 25 holes. A form one hop away wasn't, and may include such a gain. It's the end of one of the lowest few hops, and others may end lower. In, Ga and Zn count as bonded to O within 2.65, 2.35 and 2.5 Å, and to H within 2.45, 2.2 and 2.25. A bond to O is broken or made if it passes that by 0.15 Å on both sides. Coordinates are in Å from the O, the vacant site, the H or the middle of two H.", "film's_making": "The film is modelled by 6 cubic, periodic and stoichiometric cells of 150 atoms, with no surface and no hydrogen of their own. A learned potential cooled each from a melt, at 30 K/ps from 1,900 to 700 K, at no pressure. Most compositions were cooled more slowly, but those like this one then tend to crystallise. 2 more of this film's cells were dropped for beginning to crystallise. r²SCAN relaxed the cells to zero pressure, though a cube keeps a shear stress of about 1 GPa, and aged them: it put a vacancy (neutral, and +2) or a proton at each O, or a hydride beside each metal atom, relaxed, undid that and relaxed again, and kept any form that was over 0.04 eV lower with no O–O or metal–metal bond. A wider search can still find lower ones. A sputtered or ALD film isn't made so, and its structure may differ.", "known_errors": "At 34 sites r²SCAN's search was repeated with twice the effort and another seed. Of their 60 forms, 49 kept their energy within 0.05 eV. Seven came out lower, by up to 0.4 eV (about 30% of r²SCAN's gap), and four higher, by up to 0.75. Forms in five compositions were relaxed again in cells eight times as large, in r²SCAN at the lower cutoff and with no new search. Some bare vacancies then gave their electrons to the band, and fell by 0.4 to 1.5 eV (30% of r²SCAN's gap or more), so the small cell can hold forms that a film wouldn't. They were all three neutral ones whose filled level lay within 0.3 eV of the conduction edge, three of 13 from there to 0.7, and seven of nine at +1 within 0.6, but none of 13 deeper forms. With electrons kept at the defect, 39 levels moved by 0.05 eV (root mean square; 4% of that gap), and 81 formation energies by 0.06, but 20 others, in which more than five atoms move over 0.5 Å, by 0.18 (15%). At the same structures, 16 r²SCAN levels differed in VASP by 0.04 eV, and 40 formation energies by 0.07 (root mean squares; 3 and 5% of the gap). From each method's conduction edge, 29 levels lay on average 0.57 eV higher in r²SCAN than in the RPA with G₀W₀'s edge, and 0.40 higher in HSE06 (19 and 14% of G₀W₀'s gap). DD-PBE0's and HISS's differed from the RPA's by 2 and 5% of it (root mean squares), though their gaps are 17% wider. Where the ionised vacancy barely stays at its site, how far it settles depends on the search. ", "lab_check": "We found no measured thermodynamic level or formation energy of this defect in an amorphous film, so those and their trends with composition are unchecked. In crystalline ZnO, each method makes the vacancy deep, with no stable +1 charge, as is observed. Its filled level's depth there was 32% (1.0 eV) less than its absorption peak's energy in HSE06, which misses our bar of 0.8 eV, and 9 to 11% less in DD-PBE0 and HISS. With no bar set, 53 neutral vacancies' filled levels in amorphous InGaZnO₄ were compared with the mean optical depths of states in two sorts of transistor, which were put down to vacancies only by comparison with DFT. On average HSE06's were 17 and 31% too shallow, DD-PBE0's 36 and 13% too deep, and HISS's within 15%. HSE06's gap of amorphous InGaZnO₄ is 21% under measured ones, and DD-PBE0's and HISS's are 8 to 9% over.", "cell": {"atoms": "In12 Zn60 O78", "side_Å": 12.29, "film's_density_g/cm³": 5.92}, "site": "cell 4, site 113 (Zn4), an O that was chosen at random, apart from its cell's others", "that_O_in_the_perfect_film": {"its_metals_(and_how_many_O_each_has)": "Zn at 1.94 Å (4 O), Zn at 1.94 Å (4 O), Zn at 2.03 Å (4 O), Zn at 2.14 Å (5 O)", "Bader_charge_e": -1.3, "electron's_potential_energy_over_the_mean_at_O_eV": 0.49, "atoms_within_3.5_Å_xyz": "O 0.00 0.00 0.00; Zn 1.62 0.76 0.74; Zn 0.19 -0.16 -1.93; Zn -1.28 1.50 -0.49; Zn -1.77 -0.95 0.76; O -2.66 0.04 -0.65; O -0.67 -2.62 1.03; O -1.46 -0.01 2.54; In 0.27 -1.24 2.64; O 1.20 0.72 2.62; O -0.87 -1.72 -2.38; O -0.91 1.74 -2.35; O 3.05 -0.52 0.31; O 1.62 2.66 0.08; O -1.44 2.73 0.96; O 1.79 0.53 -2.65; Zn -0.52 -3.18 -1.11; Zn 2.40 2.00 -1.57"}, "cell's_gap_eV": {"r²SCAN": 0.86, "HSE06": 1.97, "DD-PBE0": 2.69, "HISS": 2.86, "HSE06, relaxed": 2.02}, "calculated_static_permittivity_in_the_correction": 12.1, "charges": [{"charge": "+2", "starting_structures": "28, of which 2 went to another place or bonding", "film's_change": {"furthest_move": "O by 1.51 Å", "move_over_0.5_Å": "5 O and 5 Zn", "bonds_broken": "6 Zn–O", "bonds_made": "4 Zn–O"}, "atoms_within_3.5_Å_xyz": "O 1.97 -0.84 0.55; Zn 1.79 1.00 0.82; Zn 0.00 -0.09 -2.24; O -2.17 -0.37 -0.57; Zn -1.64 1.54 -0.59; Zn -1.93 -1.36 1.02; O -1.40 -0.12 2.50; In 0.45 -1.22 2.57; O -0.56 -2.73 1.03; O 1.22 0.82 2.65; O -0.98 1.65 -2.37; O -1.29 2.66 0.96; O -0.76 -1.82 -2.41; O 1.71 0.60 -2.60; O 1.67 2.72 0.11; Zn 2.32 -2.21 -0.85; Zn -0.52 -3.24 -1.05", "formation_energy_eV": {"r²SCAN": 2.26, "HSE06": 2.43, "DD-PBE0": 3.07, "HISS": 3.25, "HSE06, relaxed": 2.5}, "of_which_the_images'_correction_in_r²SCAN_eV": 0.35, "a_lower_form_one_hop_away": {"hop": "the vacancy moves", "barrier_in_r²SCAN_eV": 0.29, "formation_energy_eV": {"r²SCAN": 2.03, "HSE06": 2.24, "DD-PBE0": 2.88, "HISS": 3.09, "HSE06, relaxed": 2.3}}}, {"charge": "+1", "starting_structures": "4, of which 4 gave electrons to the conduction band", "no_form": "r²SCAN found none here, and the hybrids weren't tried."}, {"charge": "0", "starting_structures": "39, of which 5 gave electrons to the conduction band", "trapped_electrons": {"of_the_highest_filled_level": "Zn with 3 O has 16% (and gains 0.46 e), Zn with 3 O has 14% (and gains 0.42 e), Zn with 3 O has 9% (and gains 0.21 e)", "closest_of_those_metals": "Zn–Zn at 2.43 Å, against 2.64 in the perfect film"}, "film's_change": {"furthest_move": "Zn by 0.38 Å"}, "atoms_within_3.5_Å_xyz": "Zn 1.31 0.64 0.55; Zn 0.28 -0.11 -1.67; Zn -1.14 1.39 -0.40; Zn -2.01 -1.15 0.94; O -2.56 -0.01 -0.50; O 1.15 0.72 2.51; O -0.67 -2.57 1.05; O -0.80 -1.62 -2.31; O -1.49 -0.03 2.54; In 0.25 -1.25 2.70; O 2.96 -0.51 0.30; O -0.98 1.81 -2.28; O 1.58 2.67 0.05; O -1.43 2.71 0.95; O 1.77 0.52 -2.69; Zn -0.49 -3.16 -1.14; Zn 2.39 1.98 -1.57", "trapped_electrons'_Kohn–Sham_level_eV": {"r²SCAN": -0.26, "HSE06": -0.84, "DD-PBE0": -1.51, "HISS": -1.29, "HSE06, relaxed": -0.84}, "formation_energy_eV": {"r²SCAN": 3.36, "HSE06": 3.19, "DD-PBE0": 3.21, "HISS": 3.64, "HSE06, relaxed": 3.18}}], "level_(+2/0)_from_the_conduction_edge_eV": {"r²SCAN": 0.55, "HSE06": 0.38, "DD-PBE0": 0.07, "HISS": 0.2, "HSE06, relaxed": 0.34}, "that_level_with_the_lower_forms_one_hop_away_eV": {"r²SCAN": 0.66, "HSE06": 0.48, "DD-PBE0": 0.17, "HISS": 0.27, "HSE06, relaxed": 0.44}, "stable_charge_at_the_conduction_edge,_before_any_hop": {"r²SCAN": "+2", "HSE06": "+2", "DD-PBE0": "+2", "HISS": "+2", "HSE06, relaxed": "+2"}, "those_methods_agree_on_it": true, "notes": ["At charge 0, in r²SCAN, the highest filled level lies over the conduction edge or within 0.3 eV of it, so in a larger cell the band may take its electrons."], "note_on_the_runs": "A run of rough relaxations has up to four, with the time of all and the steps of the longest.", "run_times": ["rough r²SCAN relaxations of a search, in our DFT code, 30 runs (149 to 150 atoms): 58 to 2,189 s each on 4 vCPUs (AMD EPYC, Intel Xeon).", "relaxations with a learned potential, and not DFT, 2 runs (149 atoms): 6 s each on one shared H100.", "r²SCAN relaxation and single point, in our DFT code, 3 runs (149 to 150 atoms): 371 to 409 s each on 8 vCPUs (Intel Xeon).", "single points in HSE06, DD-PBE0, HISS, with the search for lower states, in our DFT code, 2 runs (149 atoms): 41 to 45 s each on one H100.", "HSE06 relaxation and single point, in our DFT code, 2 runs (149 atoms): 22 to 38 s each on one H100.", "the molecule O₂ in each method, in our DFT code (2 atoms): 44 s on one H200.", "r²SCAN force constants by finite differences, in our DFT code (150 atoms): 245 s on 8 vCPUs (Intel Xeon).", "rough r²SCAN relaxations of a search, in our DFT code (150 atoms): 9 s on one H200.", "r²SCAN relaxation and single point, in our DFT code (150 atoms): 10 s on one H200.", "single points in HSE06, DD-PBE0, HISS, with the search for lower states, in our DFT code (150 atoms): 34 s on one H200.", "HSE06 relaxation and single point, in our DFT code (150 atoms): 20 s on one H200.", "single points in r²SCAN, HSE06, DD-PBE0, HISS, with the search for lower states, in our DFT code (150 atoms): 89 s on one H200.", "single points in HSE06, with the search for lower states, in our DFT code (150 atoms): 38 s on one H200."]}